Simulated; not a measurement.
{"formula": "MgCrO3", "space_group": "Pnma", "property": "refractive index and optical absorption", "method": {"name": "r²SCAN+U by independent particles, moved to HSE06's gap, without excitons, local fields, phonons or spin–orbit coupling", "program": "dft", "known_error": "We have no test on magnets, and in our tests on 54 other crystals with direct gaps over 1.2 eV, it missed the refractive index measured below the gap by 3% on average."}, "notes": ["HSE06 can hold up moments and open a false gap in a compound that is really a metal, as many with one d electron or a mixed valence are.", "The onsets share the error of HSE06's gap. In our tests on 44 magnetic insulators of 3d metals, HSE06 missed the measured gap, mostly an edge of absorption, by 0.7 eV on average, and was usually too wide.", "Coordinates of k are in the reciprocal axes of the conventional cell.", "The remaining notes are on the crystal's structure and ground state.", "r²SCAN+U can choose the wrong magnetic order, or give one to a crystal that really has none."], "caution": "Some of these results are doubtful; see the notes after them.", "structure": {"cell": {"a": 5.127, "b": 7.286, "c": 4.963}, "sites": [["Mg", "4c", 0.0583, 0.25, 0.4915], ["Cr", "4a", 0, 0, 0], ["O", "4c", 0.4444, 0.25, 0.6218], ["O", "8d", 0.1906, 0.5637, 0.6789]], "relaxed_in": "r²SCAN+U (U = 1 eV on Cr)", "starting_structure": "a calculated one from the Materials Project"}, "values": {"refractive_index_at_long_wavelengths": 3.01, "electronic_permittivity": 9.04, "refractive_index_at_589_nm": 3.46, "refractive_index_at_589_nm_by_polarisation": {"along a": 4.17, "along b": 2.78, "along c": 3.34}, "birefringence_at_long_wavelengths": 0.461, "birefringence_at_589_nm": 1.39, "abbe_number": null, "onset_of_direct_absorption_at_1_per_μm_eV": 1.82, "onset_above_band_gap_eV": 0.15, "onset_of_direct_absorption_at_10_per_μm_eV": 1.83, "direct_absorption_at_589_nm_per_μm": 60, "efficiency_of_an_ideal_solar_cell_0.5_μm_thick_by_direct_absorption_percent": 24.0}, "ground_state": {"method": "r²SCAN+U", "program": "dft", "energy_above_hull_meV_per_atom": 118, "magnetic_order": "ferromagnetic"}, "notes_on_the_results": {"notes": ["Every transition is moved up by 1.43 eV, which makes the least direct gap 1.82 eV, as in HSE06. The band gap in HSE06 is 1.67 eV, and without phonons nothing is absorbed between the two.", "The transition across r²SCAN+U's least direct gap, at a point near k = (0.02, 0.3, 0.48), is weak: its Kane energy 2|p|²/m is 0.15 eV, as a mean over polarisations (0.06 along a, 0.02 along b and 0.38 along c). Several states lie at each end, and the Kane energy is summed over those at one end. No transition at that point up to 3.0 eV higher has a mean Kane energy of 1 eV. But absorption is strong just above that gap, so the transition across the least direct gap doesn't describe the edge.", "Up to 9 eV, the mean ε₂, smoothed by 0.1 eV, has peaks of 21 at 2.0 eV, 3.9 at 3.6 eV and 6.2 at 6.3 eV.", "Light of 589 nm lies above the direct gap, so the index there is the real part of a complex one, which we haven't tested and which can change fast with the wavelength. The mean index doesn't rise from 656 nm to 486, where it is 5.58 and 2.01, so it has no Abbe number.", "Sunlight (AM1.5G) offers 23.4 mA/cm² above the band gap of 1.67 eV, of which a film 500 nm thick on a mirror, with no reflection at its front, absorbs 19.1 by direct transitions. With only the radiative loss of a perfect absorber with that gap, a film's efficiency would be 24.0%. That is as uncertain as the absorption near the edge.", "The shift exceeds the gap that it corrects, so the strength of the absorption near the edge is uncertain. Where that absorption is strong, the index is uncertain too, even at long wavelengths. In a magnet one shift for all transitions is crude, and those within an ion's own shell, which colour many such crystals, are missing.", "The remaining notes are on the crystal's structure and ground state.", "Another structure of this formula, one built by analogy with a form of MgMnO₃, in space group P-1, lies 49 meV per atom below the crystal.", "In our tests on oxides of tetravalent or pentavalent Cr, so narrow a gap in r²SCAN with a U was typically a quarter of HSE06's. So it may be several times too narrow, though the only one that we could set against measurement was too wide."]}, "run_times": {"this_property": ["HSE06 single point with band energies (20 atoms, 54 k-points, bands at 10 k-points, spin-polarised): 55 s on 16 vCPUs (AMD EPYC).", "r²SCAN+U single point with independent-particle optics (20 atoms, 240 k-points, 120-point k-mesh for the optics, 155 bands, k·p interpolation between the k-points, spin-polarised): 43 s on 16 vCPUs (AMD EPYC).", "r²SCAN+U single point with independent-particle optics (20 atoms, 240 k-points, 1 k-point for the optics, 43 empty bands, spin-polarised): 29 s on 16 vCPUs (AMD EPYC).", "Together these used 34 vCPU-minutes."]}}